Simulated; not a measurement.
{"formula": "CoRh14Pt", "space_group": "Amm2", "property": "relaxed structure and formation energy", "method": {"name": "r²SCAN", "program": "dft", "known_error": "On magnetic metals in our tests, it missed measured formation enthalpies by 0.08 eV per atom and volumes by 2% on average. Its competing phases and elements may have used any of our builds. Put on one zero, their energies agreed within 0.13 meV per atom in nine of ten, but about one magnetic run in fifty ended in another state."}, "notes": ["A learned potential took the relaxation's first steps, and DFT finished it. No distortion of lower symmetry was looked for, except any that an order of spins or orbitals brings, so the crystal may be unstable against one.", "The values with spin–orbit coupling rest on a further run, with no atom moved and the spins started along c. All the others leave it out.", "The hull is built from a list of measured and predicted phases of these elements, in the same method. Most of those were relaxed by a learned potential and then loosely by DFT, which in a few left the potential's cell as it was.", "In our tests the cohesive energies of 22 transition metals missed by 0.4 eV per atom on average, and a compound carries its elements' errors in proportion.", "The states at the Fermi level are averaged over about 0.1 eV.", "A label such as Rh1 counts that element's sites, in the structure's order.", "The formation energy is relative to ferromagnetic fcc Co (lower in r²SCAN than its usual form), fcc Rh and fcc Pt.", "Our list of phases has no other structure of this formula, so none was compared.", "r²SCAN puts the magnetic metals Cr, Fe and Co too low in energy beside many of their compounds, so one that has been made can seem unstable, most of all where that element is among its competing phases. In our tests, the formation energies of CoSb, Co₂P, Zr₂Co, HfCo₂, FeGe, FeSi and Cr₃Si lay about 0.1 to 0.2 eV per atom above measured ones, but those of Pt's alloys with Cr or Fe (CrPt₃, FePt, FePt₃ and Fe₃Pt) lay about as far below.", "r²SCAN can give a metal moments that are too large, or that the real one lacks, and can choose the wrong order."], "values": {"formation_energy_eV_per_atom": 0.02, "energy_above_hull_meV_per_atom": 37, "cohesive_energy_eV_per_atom": 5.39, "band_gap_eV": 0.0, "states_at_fermi_level_per_eV_per_atom": 1.32, "unenhanced_sommerfeld_coefficient_mJ_per_K2_per_mol_of_atoms": 3.11, "density_g_per_cm3": 12.82, "volume_Å3_per_atom": 13.72, "magnetic_order": "antiferromagnetic", "kind_of_order_is_decided_in_this_method": true, "net_moment_μB_per_formula_unit": 0.0, "formation_energy_with_spin_orbit_eV_per_atom": 0.019, "band_gap_with_spin_orbit_eV": 0.0, "states_at_fermi_level_with_spin_orbit_per_eV_per_atom": 1.33, "dimensions_of_bonding": 3, "is_polar": true, "nearest_neighbours_Å": {"Co–Rh": 2.66, "Rh–Rh": 2.66, "Rh–Pt": 2.68}, "neighbours": {"Co": "10 Rh (2 at 2.66, 6 at 2.68 and 2 at 2.69 Å) and 2 Pt at 2.69 Å [anticuboctahedron]", "Rh1, Rh2 and Rh6": "12 Rh at 2.67 to 2.71 Å [anticuboctahedron]", "Rh3": "1 Co at 2.66 Å and 11 Rh at 2.67 to 2.71 Å [cuboctahedron]", "Rh4": "11 Rh at 2.67 to 2.70 Å and 1 Pt at 2.70 Å [cuboctahedron]", "Rh5": "8 Rh (3 at 2.67, 4 at 2.69 and 1 at 2.70 Å), 2 Pt at 2.68 and 2.70 Å and 2 Co at 2.68 and 2.69 Å [anticuboctahedron]", "Rh7": "10 Rh at 2.66 to 2.72 Å, 1 Co at 2.68 Å and 1 Pt at 2.69 Å [cuboctahedron]", "Pt": "10 Rh (2 at 2.68, 4 at 2.69 and 4 at 2.70 Å) and 2 Co at 2.69 Å [anticuboctahedron]"}, "lowest_mixture_of_other_formulas": [{"formula": "Rh", "share_of_atoms": 0.875}, {"formula": "CoPt2", "space_group": "I4/mmm", "share_of_atoms": 0.075, "formation_energy_eV_per_atom": -0.152, "structure_is_from": "Alexandria"}, {"formula": "Co3Pt", "space_group": "P6_3/mmc", "share_of_atoms": 0.05, "formation_energy_eV_per_atom": -0.117, "structure_is_from": "the Materials Project"}], "energy_above_that_mixture_meV_per_atom": 37}, "structure": {"cell": {"a": 8.772, "b": 5.377, "c": 9.307}, "sites": [["Co", "2a", 0, 0, 0], ["Rh", "2b", 0.5, 0, 0.1665], ["Rh", "2b", 0.5, 0, 0.6663], ["Rh", "4c", 0.2476, 0, 0.8347], ["Rh", "4c", 0.2514, 0, 0.3326], ["Rh", "4d", 0, 0.2487, 0.2508], ["Rh", "4e", 0.5, 0.2493, 0.9169], ["Rh", "8f", 0.2497, 0.2474, 0.0838], ["Pt", "2a", 0, 0, 0.4998]], "relaxed_in": "r²SCAN", "before_relaxation": {"source": "a calculated one from the Alexandria database", "space_group": "Amm2", "cell": {"a": 8.876, "b": 5.424, "c": 9.392}, "sites": [["Co", "2a", 0, 0, 0], ["Rh", "2b", 0.5, 0, 0.1662], ["Rh", "2b", 0.5, 0, 0.6665], ["Rh", "4c", 0.2468, 0, 0.8345], ["Rh", "4c", 0.2511, 0, 0.3325], ["Rh", "4d", 0, 0.2491, 0.2504], ["Rh", "4e", 0.5, 0.2492, 0.9167], ["Rh", "8f", 0.2485, 0.2471, 0.0832], ["Pt", "2a", 0, 0, 0.4997]]}}, "run_times": {"relaxation_and_ground_state": ["The learned potential PET-OMat, first guess at the structure, which DFT may not use (16 atoms): 6 s on 4 vCPUs (AMD EPYC).", "r²SCAN single point, 2 runs (16 atoms): 32 s (48 k-points, spin-polarised) and 51 s (180 k-points, light settings) on 4 vCPUs (Intel Xeon).", "r²SCAN single point, 13 runs (spin-polarised): from 30 s (16 atoms, 180 k-points, light settings) to 2.2 min (16 atoms, 1,024 k-points) on 16 vCPUs, summing to 15 min.", "r²SCAN relaxation, 3 runs (spin-polarised, 4 steps): from 44 s (16 atoms, 180 k-points) to 17 min (32 atoms, 512 k-points) on 16 vCPUs (Intel Xeon), summing to 21 min.", "r²SCAN single point with band energies (32 atoms, 512 k-points, bands at 148 k-points, spin-polarised): 3.5 min on 16 vCPUs (AMD EPYC).", "r²SCAN single point with density of states (32 atoms, 54 k-points, 432-point k-mesh for the density of states, spin-polarised): 83 s on 16 vCPUs (AMD EPYC).", "r²SCAN+SOC single point with density of states (32 atoms, 54 k-points, 432-point k-mesh for the density of states): 5.7 min on 16 vCPUs (Intel Xeon).", "Together these used 12 vCPU-hours."]}}